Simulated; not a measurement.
{"formula": "Pr(OH)3", "space_group": "P6_3/m", "property": "elastic stiffness", "method": {"name": "r²SCAN, from the stresses under strains of about 1% with the atoms relaxed, at 0 K", "program": "our DFT code", "known_error": "In our tests of r²SCAN on semiconductors and insulators without moments, the bulk modulus was typically 6% from the measured one (167 crystals), and the shear modulus 4%, mostly too high (57)."}, "notes": ["The constants are the independent ones, in Voigt's notation, with x along a and y in the plane of a and b.", "The first three moduli are a polycrystal's, as Hill's means of Reuss's and Voigt's bounds, and they give the sound speeds and the Debye temperature. The hydrostatic bulk modulus is a single crystal's, in the limit of zero pressure. The minimum conductivity is Cahill's estimate of what vibrations alone would carry in the same solid fully disordered, at high temperature, and isn't the crystal's.", "An elastically stable crystal can still have unstable vibrations.", "With 4f held in the core, any softening from those electrons' order or their response to a strain is left out. In our tests on 19 such crystals of trivalent lanthanides, eight of them elements, the bulk modulus was typically 4% from the measured one.", "The remaining notes are on the crystal's structure and ground state.", "Pr is calculated as trivalent, with its 4f electrons held in the core, so their moment and levels are left out. Its PAW file is pslibrary's, regenerated with an added f projector that was set by agreement with VASP.", "Pr's filled 4f level can really lie above the anions' bands, and narrow the gap greatly.", "The gap in r²SCAN is usually too narrow, unless a real 4f level lies inside it."], "caution": "The crystal's structure or ground state is in some doubt; see the notes after the results.", "values": {"bulk_modulus_GPa": 69.2, "shear_modulus_GPa": 24.8, "young_modulus_GPa": 66.4, "poisson_ratio": 0.34, "elastically_stable": true, "elastic_constants_GPa": {"C11": 100, "C12": 41.4, "C13": 50.1, "C33": 155, "C44": 16.0}, "density_g_per_cm3": 4.63, "hydrostatic_bulk_modulus_GPa": 67.4, "bulk_modulus_bounds_GPa": [67.4, 71.0], "shear_modulus_bounds_GPa": [23.0, 26.6], "universal_anisotropy_index": 0.83, "bulk_over_shear_modulus": 2.79, "young_moduli_along_x_y_z_GPa": [76.6, 76.6, 120], "linear_compressibilities_along_x_y_z_per_TPa": [6.19, 6.19, 2.45], "longitudinal_sound_speed_km_per_s": 4.7, "transverse_sound_speed_km_per_s": 2.31, "mean_sound_speed_km_per_s": 2.6, "debye_temperature_K": 361, "minimum_lattice_thermal_conductivity_W_per_m_K": 1.1}, "measured": ["Measured: density 4730 kg/m³ (hexagonal).", "Measured: density 4.69 g/cm³."], "structure": {"cell": {"a": 6.494, "c": 3.773}, "sites": [["Pr", "2c", "1/3", "2/3", 0.25], ["O", "6h", 0.3921, 0.0819, 0.25], ["H", "6h", 0.2749, 0.1313, 0.25]], "relaxed_in": "r²SCAN", "starting_structure": "a calculated one from the Materials Project"}, "ground_state": {"method": "r²SCAN", "program": "our DFT code", "energy_above_hull_meV_per_atom": 0, "magnetic_order_without_4f_moments": "none"}, "notes_on_the_results": {"notes": ["The remaining notes are on the crystal's structure and ground state.", "Learned potentials relaxed some other structures of this formula and put them higher, and DFT didn't calculate them, so one may still be lower."]}, "run_times": {"this_property": ["Our DFT code, r²SCAN relaxation in a fixed cell for the elastic constants, 5 runs (14 atoms, 200 k-points): from 5 s (1 step) to 19 s (6 steps) on 16 vCPUs (AMD EPYC), summing to 55 s."]}}